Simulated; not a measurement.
{"formula": "Mg2Zn6Ga", "space_group": "P-3m1", "property": "orbital make-up of the electronic states", "method": {"name": "r²SCAN, with Löwdin's projections of the states", "program": "our DFT code", "known_error": "In our tests on 61 crystals, our DFT code and VASP agreed within 0.05 eV on a centre and 1 point on a share nine times in ten, but another choice of orbitals often changes a share by 10 to 60% of itself, and typically moves a centre by 0.1 eV, or by 0.3 for an early metal's d and 0.7 for a metal's p."}, "notes": ["Our DFT code projects the states on free atoms' orbitals, made orthogonal by Löwdin's method, and our own script averages over energy, so counts and shares are approximate.", "A shell's centre is the mean energy of the middle 80% of its filled states, over all its element's atoms, and its marks are the means around their 10% and 90% points. Its count includes its share of the bonds, so a formally empty shell has one too.", "In our tests against measurement (in arXiv:1505.05245 and arXiv:2007.11150), r²SCAN put the d states of Zn and Cd 1.6 to 3.2 eV too high.", "Energies are from the Fermi level, and states are counted down to −17 eV. A shell may have gaps between its marks, so its centre is a mean and needn't be a level. Weight in a distant band can pull a mark far out, and the centre too.", "Densities of states are of both spins, and are converged to about 5%, except beside narrow peaks and in dips. Those at the Fermi level are averaged over about 0.1 eV, so beside a steep edge they take in its tail."], "caution": "Some of these results are doubtful; see the notes after them.", "structure": {"cell": {"a": 5.22, "c": 6.231}, "sites": [["Mg", "2d", "1/3", "2/3", 0.1039], ["Zn", "6i", 0.1719, 0.8281, 0.6675], ["Ga", "1a", 0, 0, 0]], "relaxed_in": "r²SCAN", "starting_structure": "a calculated one from the Alexandria database"}, "values": {"filled_shells": {"Zn 3d": {"electrons_per_atom": 10.0, "centre_eV": -7.87, "lower_mark_eV": -8.4, "upper_mark_eV": -7.3}, "Ga 4s": {"electrons_per_atom": 1.6, "centre_eV": -7.05, "lower_mark_eV": -9.9, "upper_mark_eV": -2.4}, "Ga 4p": {"electrons_per_atom": 3.8, "centre_eV": -3.58, "lower_mark_eV": -7.7, "upper_mark_eV": -0.8}}, "states_at_the_fermi_level_per_eV_per_atom": 0.21, "mean_states_per_eV_per_atom_in_ranges_from_the_fermi_level": {"−1.5 to 0 eV": 0.28, "−0.3 to 0 eV": 0.23, "0 to 0.3 eV": 0.22, "0 to 1.5 eV": 0.28}, "shares_at_the_fermi_level_percent": {"Ga 4p": 15, "Zn 3d": 2, "Ga 4s": 1, "the rest": 81}, "states_at_the_fermi_level_per_eV_per_atom_of_its_element": {"Zn 3d": 0.006, "Ga 4s": 0.027, "Ga 4p": 0.29}}, "ground_state": {"method": "r²SCAN", "program": "our DFT code", "energy_above_hull_meV_per_atom": 55, "magnetic_order": "none"}, "notes_on_the_results": {"notes": ["Within 1.5 eV of the Fermi level the density of states, per eV and atom and averaged over about 0.1 eV, is highest (0.34) at +0.90 eV. Within 1.5 eV of the Fermi level it is lowest (0.21) at +0.05 eV.", "The rest of the states lies in shells that aren't named, such as most elements' outer s, or in no orbital, as between the atoms. At the Fermi level it is so large that the named shells are a poor description. Most metals' empty p shells aren't projected on, so their neighbours' counts and shares take in part of that weight."]}, "run_times": {"this_property": ["Our DFT code, r²SCAN single point with density of states (9 atoms, 384 k-points, 2,475-point k-mesh for the density of states): 15 s on 16 vCPUs (AMD EPYC)."]}}